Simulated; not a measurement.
{"formula": "CsGdW2O8", "space_group": "P-3m1", "property": "Bader charges", "method": {"name": "r²SCAN, with Bader's analysis of the density", "program": "our DFT code", "known_error": "In our tests on over 100 crystals, our DFT code's and VASP's mean charges of an element differed by 0.01 e in the median, and by about 0.3 e at most, in perchlorates, where our DFT code's match a calculation with all the electrons."}, "notes": ["Sites are numbered by element in the order of the structure's list, and are given only where an element's atoms differ by 0.05 e or more.", "A Bader charge is not an oxidation state: in a salt it's usually smaller, and in an alloy it also counts how the atoms share the space.", "Our own script averages the atoms' charges, and gives any maximum of the density on a bond between two like atoms of a non-metal or metalloid to those atoms.", "The values leave out spin–orbit coupling.", "The remaining notes are on the crystal's structure and ground state.", "In a wide-gap oxide of Ti, V, Nb, Ta, Mo or W, the gap in r²SCAN is typically 0 to 15% below the measured edge of absorption, by our tests.", "r²SCAN can choose the wrong magnetic order, or give one to a crystal that really has none."], "caution": "The crystal's structure or ground state is in some doubt; see the notes after the results.", "structure": {"cell": {"a": 6.072, "c": 8.232}, "sites": [["Cs", "1a", 0, 0, 0], ["Gd", "1b", 0, 0, 0.5], ["W", "2d", "1/3", "2/3", 0.261], ["O", "2d", "1/3", "2/3", 0.0499], ["O", "6i", 0.172, 0.828, 0.3307]], "relaxed_in": "r²SCAN", "starting_structure": "a calculated one from the Open Quantum Materials Database"}, "values": {"mean_charges_e": {"Cs": 0.91, "Gd": 2.29, "W": 2.95, "O": -1.14}, "charges_of_unlike_sites_e": {"O1": -1.03, "O2": -1.17}, "mean_basin_volumes_Å3": {"Cs": 36.9, "Gd": 15.0, "W": 12.3, "O": 20.2}}, "ground_state": {"method": "r²SCAN", "program": "our DFT code", "energy_above_hull_meV_per_atom": 32, "magnetic_order": "ferromagnetic", "kind_of_order_is_decided_in_this_method": false}, "notes_on_the_results": {"notes": ["The basins leave out 9% of the cell, where the density is under 0.001 electrons per bohr³.", "The remaining notes are on the crystal's structure and ground state.", "The crystal lies 32 meV per atom above another structure of this formula, one from the Materials Project in space group C2/c.", "The magnetic order is undecided, since the lowest states are too close to rank with confidence.", "The gap depends on the order: in r²SCAN and on the same k-points, another state, with opposed spins and no net moment, has a gap that is 0.08 eV wider."]}, "run_times": {"this_property": ["Our DFT code, r²SCAN single point with Bader charges (12 atoms, 144 k-points, spin-polarised): 83 s on 4 vCPUs (Intel Xeon)."]}}